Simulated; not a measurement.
{"formula": "MgMo3S4", "space_group": "P-1", "property": "electric field gradients and quadrupole couplings", "method": {"name": "r²SCAN", "program": "dft", "known_error": "In our tests on 74 crystals, 83 quadrupole couplings of various elements lay typically 10% from the measured ones, and within 25% four times in five, though small ones can be far off."}, "notes": ["The gradients are for atoms at rest. Vzz is the tensor's principal value of largest size. A coupling is the size of eQVzz/h, for the isotope's tabulated quadrupole moment Q (Stone, IAEA, INDC(NDS)-0833, 2021). A site's number counts its element's sites in the structure's order.", "The remaining notes are on the crystal's structure and ground state.", "The gap in r²SCAN is typically 20 to 30% too narrow, by our tests."], "caution": "Some of these results are doubtful; see the notes after them.", "values": {"sites": {"Mg": {"Vzz_1e21_V_per_m2": -1.93, "asymmetry": 0.67, "Vzz_axis": "towards a neighbouring S", "isotope": "25Mg", "quadrupole_coupling_size_MHz": 9.28, "highest_NQR_line_MHz": 2.59}, "Mo1": {"Vzz_1e21_V_per_m2": -2.98, "asymmetry": 0.68, "isotope": "95Mo", "quadrupole_coupling_size_MHz": 1.59, "highest_NQR_line_MHz": 0.442}, "Mo2": {"Vzz_1e21_V_per_m2": 5.31, "asymmetry": 0.66, "isotope": "95Mo", "quadrupole_coupling_size_MHz": 2.82, "highest_NQR_line_MHz": 0.791}, "Mo3": {"Vzz_1e21_V_per_m2": 3.53, "asymmetry": 0.45, "isotope": "95Mo", "quadrupole_coupling_size_MHz": 1.88, "highest_NQR_line_MHz": 0.543}, "S1": {"Vzz_1e21_V_per_m2": -3.09, "asymmetry": 0.89, "isotope": "33S", "quadrupole_coupling_size_MHz": 5.18, "highest_NQR_line_MHz": 2.92}, "S2": {"Vzz_1e21_V_per_m2": 4.48, "asymmetry": 0.69, "isotope": "33S", "quadrupole_coupling_size_MHz": 7.51, "highest_NQR_line_MHz": 4.04}, "S3": {"Vzz_1e21_V_per_m2": -3.05, "asymmetry": 0.59, "isotope": "33S", "quadrupole_coupling_size_MHz": 5.12, "highest_NQR_line_MHz": 2.71}, "S4": {"Vzz_1e21_V_per_m2": 3.88, "asymmetry": 0.38, "isotope": "33S", "quadrupole_coupling_size_MHz": 6.51, "highest_NQR_line_MHz": 3.33}}}, "structure": {"cell": {"a": 6.691, "b": 6.627, "c": 6.571, "alpha": 98.09, "beta": 90.94, "gamma": 100.07}, "sites": [["Mg", "2i", 0.1026, 0.291, -0.0169], ["Mo", "2i", 0.2359, 0.0313, 0.4164], ["Mo", "2i", 0.3962, 0.7282, 0.5411], ["Mo", "2i", 0.4562, 0.0957, 0.7694], ["S", "2i", 0.1128, 0.8767, 0.7312], ["S", "2i", 0.2101, 0.673, 0.2027], ["S", "2i", 0.2894, 0.3616, 0.636], ["S", "2i", 0.402, 0.2061, 0.1441]], "relaxed_in": "r²SCAN", "starting_structure": "a calculated one from the Materials Project"}, "ground_state": {"method": "r²SCAN", "program": "dft", "energy_above_hull_meV_per_atom": 0, "magnetic_order": "none"}, "notes_on_the_results": {"notes": ["Where the asymmetry is near 1, Vzz's sign and axis say little.", "The remaining notes are on the crystal's structure and ground state.", "The crystal's relaxation moved far from the starting structure."]}, "run_times": {"this_property": ["r²SCAN single point with electric field gradients (16 atoms, 144 k-points): 14 s on 16 vCPUs (AMD EPYC)."]}}